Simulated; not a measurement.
{"formula": "CeSiO4", "space_group": "I4_1/amd", "property": "point defect", "of": {"defect": "Cr on Ce's site"}, "method": {"name": "r²SCAN supercell at one k-point, searched from several starting structures in PBEsol, corrected for its size, and set against HSE06's band edges", "program": "VASP 6.6.1, with our DFT code for the band edges and the permittivity, and pydefect 0.10.1 for the correction", "known_error": "Twenty-nine levels of Ti to Cu, nearly all in tetrahedral semiconductors, were 0.2 eV from measured ones on average, but both in gaps of over 3.5 eV were 0.8 too high; formation energies were 0.5 eV off for Schottky and Frenkel pairs, nearly all in halides, and a like calculation of neutral oxygen vacancies was 0.8 eV off."}, "notes": ["Charges from +2 to −2 were calculated, in a supercell of 72 atoms whose images lie 9.9 Å apart. There, at one mean-value k-point, away from Γ, VASP relaxed 33 defect structures with PBEsol, and then, with r²SCAN, the best at each charge that the defect held. A relaxation stops, often at its first step in the second functional, once it is predicted to gain under 4 meV more in the first or 8 meV in the second, and that gain is counted. One that runs out of steps may have up to 50 meV left. The size correction (after Kumagai and Oba) uses a static permittivity of 16 to 22 by axis.", "Only the nearest neighbours are listed, so longer bonds may be left out.", "The remaining notes are on the crystal's structure and ground state.", "The gap in r²SCAN is typically 20 to 30% too narrow, by our tests."], "caution": "Some of these results are doubtful; see the notes after them.", "values": {"stable_charges": null, "transition_levels": null, "formation_energy_with_fermi_level_at_valence_band_top_eV": null, "formation_energy_with_fermi_level_in_mid_gap_eV": null}, "structure": {"origin_choice": 2, "cell": {"a": 6.996, "c": 6.234}, "sites": [["Ce", "4a", 0, 0.75, 0.125], ["Si", "4b", 0, 0.25, 0.375], ["O", "16h", 0, 0.0712, 0.2066]], "relaxed_in": "r²SCAN", "starting_structure": "a measured one from the Crystallography Open Database"}, "ground_state": {"method": "r²SCAN", "program": "our DFT code", "energy_above_hull_meV_per_atom": 22, "magnetic_order": "none"}, "notes_on_the_results": {"notes": ["The band edges are HSE06's, by our DFT code, 3.2 eV apart. Aligned by the mean electrostatic potential, HSE06's valence-band top lies 0.69 eV below r²SCAN's, and its conduction-band bottom 0.70 eV above r²SCAN's, whose gap is 1.80 eV with the supercell's settings. Unless it is said below, a deep level stays put while those edges move, so its depth changes by that edge's shift.", "The defect's levels aren't settled, since at a charge of −2 a run didn't finish or didn't settle.", "The study goes on without counting those runs of the defect, so none of the numbers below is settled. As the Fermi level rises through the gap, the defect's charge goes from +2 to +1, then 0, then −1. (+2/+1) lies 0.05 eV above the valence-band top and 3.12 eV below the conduction-band bottom. (+1/0) lies 0.68 eV above the valence-band top and 2.50 eV below the conduction-band bottom. (0/−1) lies 1.45 eV above the valence-band top and 1.73 eV below the conduction-band bottom.", "At a charge of +2, it has 8 O at 1.90 to 2.26 Å, where Ce had 8 O at 2.30 to 2.42 Å. At a charge of +1, with one unpaired electron and 68% of the atoms' spin on one Cr, it has 5 O at 1.79 to 2.00 Å, where Ce had 8 O at 2.30 to 2.42 Å (of which 3 O are now 2.87 to 3.14 Å away), and lies 0.7 Å off the site. At a charge of 0, with two unpaired electrons and 88% of the atoms' spin on one Cr, it has 5 O at 1.86 to 2.00 Å, where Ce had 8 O at 2.30 to 2.42 Å (of which 3 O are now 2.79 to 3.05 Å away), and lies 0.6 Å off the site. At a charge of −1, with three unpaired electrons and 96% of the atoms' spin on one Cr, it has 5 O at 1.93 to 2.11 Å, where Ce had 8 O at 2.30 to 2.42 Å (of which 3 O are now 2.61 to 2.98 Å away), and lies 0.5 Å off the site.", "Formation energy, not settled: 3.22 eV with the Fermi level in mid-gap (2.63 eV at the valence-band top and 1.63 eV at the conduction-band bottom), under the conditions of growth that favour the defect most, with chemical potentials, counted from the elements at 0 K, of −4.44 eV for Cr and −8.95 eV for Ce, in equilibrium with O₂ gas at 1000 K and 1 bar, solid CeO₂ from the Materials Project and solid Cr₂O₃ from the Materials Project. These energies put the crystal 22 meV per atom above its competing phases of other formulas, which is within the functional's error, so it is taken as level with them, which narrows the chemical potentials' range or fixes them.", "At a charge of 0 the defect can capture an electron from the conduction-band bottom, which frees 1.73 eV. Its luminescence isn't settled, since its levels aren't, so these numbers are only for information. The atoms then move, by 2.3 amu^½ Å in mass-weighted distance, and give 0.79 eV to phonons, so the emission peaks at 0.94 eV. Of that relaxation, 0.26 eV is the correction for the cell's size, mostly for the ions' polarisation beyond it. The motion and its forces are only those within the cell. By the forces that set off that motion, the phonons' mean energy is 70 meV, and so the Huang–Rhys factor is 11. That makes the band 0.56 eV wide at half its height in the cold, and 0.59 eV at 300 K. The two states' parabolas cross 0.28 eV up, which is the classical barrier to capture without light. Any error in HSE06's gap passes into these energies.", "At a charge of 0 and −2 at least one starting structure didn't settle, or rearranged the whole cell, and is left out. Where Cr has a partly filled d or f shell, its levels are less sure, since r²SCAN misplaces such a shell. Much of the conduction-band bottom lies on Ce, whose 4f levels r²SCAN misplaces, so the defect's levels are less sure than usual. That near the valence-band top, and at so high a charge, (+2/+1) may not lie in the gap at all, given the error of the correction for the cell's size."]}, "run_times": {"this_property": ["Our DFT code, r²SCAN single point (12 atoms, 4×4×4 k-mesh): 7 s on 4 vCPUs (Intel Xeon 6975P-C).", "Our DFT code, HSE06 single point with band energies (12 atoms, 4×4×4 k-mesh, bands at 3 k-points): 31 s on 16 vCPUs (Intel Xeon).", "Our DFT code, r²SCAN single point with band energies (12 atoms, 5×5×5 k-mesh, bands at 4 k-points): 8 s on 4 vCPUs (Intel Xeon).", "Our DFT code, r²SCAN DFPT Γ-point phonons, permittivity and Born charges with their ground state (12 atoms, 5×5×5 k-mesh, 6×6×6 k-mesh for the field's response in a reduced basis, 12×12×12 k-mesh for the sum of the electric susceptibility): 4.5 min on 16 vCPUs (Intel Xeon).", "pydefect, finite-size charge corrections, 28 runs: 2 to 4 s each on 4 vCPUs, summing to 70 s.", "Its runs, timed or not, include those on the perfect crystal, and any on an element, but not those behind its hull of competing phases."]}}